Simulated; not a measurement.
{"formula": "Sc3ZrGe2C2", "space_group": "P3m1", "property": "Bader charges", "method": {"name": "r²SCAN, with Bader's analysis of the density", "program": "our DFT code", "known_error": "In our tests on over 100 crystals, our DFT code's and VASP's mean charges of an element differed by 0.01 e in the median, and by about 0.3 e at most, in perchlorates, where our DFT code's match a calculation with all the electrons."}, "notes": ["A Bader charge is not an oxidation state: in a salt it's usually smaller, and in an alloy it also counts how the atoms share the space.", "Our own script averages the atoms' charges, and gives any maximum of the density on a bond between two like atoms of a non-metal or metalloid to those atoms.", "Electrons between the atoms, as in an electride, count as an atom's unless the density has a maximum there."], "values": {"mean_charges_e": {"Sc": 1.66, "Zr": 1.74, "Ge": -1.17, "C": -2.19}, "mean_basin_volumes_Å3": {"Sc": 10.5, "Zr": 13.3, "Ge": 27.3, "C": 16.8}}, "structure": {"cell": {"a": 3.33, "c": 13.828}, "sites": [["Sc", "1a", 0, 0, 0], ["Sc", "1a", 0, 0, 0.3213], ["Sc", "1b", "1/3", "2/3", 0.4991], ["Zr", "1b", "1/3", "2/3", 0.8179], ["Ge", "1a", 0, 0, 0.6599], ["Ge", "1b", "1/3", "2/3", 0.1594], ["C", "1c", "2/3", "1/3", 0.4106], ["C", "1c", "2/3", "1/3", 0.9067]], "relaxed_in": "r²SCAN", "starting_structure": "a calculated one from the Open Quantum Materials Database"}, "ground_state": {"method": "r²SCAN", "program": "our DFT code", "energy_above_hull_meV_per_atom": 62, "magnetic_order": "none"}, "run_times": {"this_property": ["Our DFT code, r²SCAN single point with Bader charges (8 atoms, 900 k-points): 31 s on 4 vCPUs (Intel Xeon)."]}}